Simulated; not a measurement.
{"property": "binding energies and charge levels of a defect pair", "host": "wurtzite AlN", "formula": "AlN", "space_group": "P6_3mc", "defect": "Li on a site of Al next to O on a site of N", "symbol": "Li_Al–O_N", "method": "The defects' values and the gaps are calculated by DFT, and not measured. The main ones are the hybrid HSE06's, with PBE0's and r²SCAN's beside them where those were obtained. The program is the DFT code, a plane-wave PAW code, at 420 eV, with one mean-value k-point in each supercell. In every functional the cell is held at r²SCAN's lattice, and the host's sites and the distances between them are r²SCAN's. At each charge r²SCAN relaxed many starts in the small cell (sites, bonds made or broken, spins and random moves), and the best of those in the main cell. HSE06 then relaxed the best few at the charges that might be stable, with further starts where a carrier might settle on one atom. PBE0, whose gap is wider, relaxed HSE06's lowest states again. Charged cells have Kumagai and Oba's correction (Phys. Rev. B 89, 195205), by our own code, with the static permittivity. Band edges are the perfect crystal's in the same functional, a hybrid's from a coarse mesh plus r²SCAN's change to a fine one, and they aren't shifted to the measured gap. As a check of the size, r²SCAN's lowest structures were relaxed again in the large cell. There is no spin–orbit coupling, dispersion term or vibrational energy. Each run's spin is collinear and fixed. Open shells with no net spin were tried only on dangling bonds in a covalent crystal, or where some moments had turned over by themselves. Holes on separate anions were mostly tried only with parallel spins, so their net spin is undecided.", "known_error": "Against 60 measured levels of pairs, most of them in Si and none a deep one in an oxide, this method's HSE06 missed by 0.09 eV on average and by at most 0.42, so close levels or spins may be in the wrong order, and 14 of the 60 came out metastable or at or beyond a band's edge. Against 18 measured binding energies HSE06 missed by 0.21 eV on average and by at most 0.74, nearly always binding too strongly. Other functionals' values weren't checked against measurements. Levels in wide-gap oxides and nitrides are probably less sure, since they move with the share of exact exchange. The large cell moved about 95% of r²SCAN's levels and bindings by 0.09 eV or less, though it tends to move a layered host's further. Searching 61 defects again, with three times the random moves, found a lower state in HSE06 for 5 of them, by 0.2 to 0.5 eV, and at 7 of 183 stable charges.", "definitions": "The two parts are nearest neighbours of their kinds of site, and an interstitial lies beside its partner or on an atom beside it. A binding energy is the separate parts' energy less the pair's, so it's positive where they attract. At a fixed charge the parts share it in the cheapest way that their counted states allow, which may leave a hole (h⁺) or an electron (e⁻) to the crystal. At a given Fermi level each has its own stable charge, and electrons come and go at that level. A neutral defect is the lowest of its neutral state and its charged ones with their carriers given to the crystal, at the band's edge or self-trapped. Each charge has the lowest sites, shape and spin that were found for it, so a level may join states on unlike sites. Levels are thermodynamic. Stable charges, structures and unlabelled values are HSE06's. A level at or just beyond an edge is of a localised state, and may lie inside the real gap, above all where HSE06's is too narrow. Another functional's values are for the same charges, from its own valence band, and may lie outside its own gap. They're left out where no such state was obtained in it, or its lowest isn't counted. A state isn't counted if a carrier has over 30% of its weight spread on the far half of the atoms, so shallow, hydrogen-like levels are missing, and such a donor or acceptor shows as charged across the gap. Nor is one in which the host breaks down at an extreme charge, by joining its anions with more holes than the parts bring or by further atoms leaving their sites, though most that have a milder charge's shape do count, as do most pairs with v_O at +2. Such states weren't searched in full. A state's energy is its cell's less the perfect cell's, with its electrons exchanged at the valence band's top and no reservoir for its atoms. Its nearest atoms are in Å from its middle. An atom's moment is the spin in its share of the cell, which can be a neighbour's dangling bond's. A small v is a vacancy.", "notes_with_values_in_HSE06_unless_they_name_another_method": ["Some of these results are doubtful; see the notes after them."], "band_gap_eV": {"HSE06": 5.6, "PBE0": 6.32, "r2SCAN": 4.88}, "binding_energies": {"at_fixed_charge": [{"reaction": "Li_Al(0) + O_N(+1) → Li_Al–O_N(+1)", "binding_eV": {"HSE06": 0.97, "PBE0": 0.97, "r2SCAN": 1.0, "r2SCAN_in_the_large_cell": 1.0}}, {"reaction": "Li_Al(-1) + O_N(+1) → Li_Al–O_N(0)", "binding_eV": {"HSE06": 1.54, "PBE0": 1.54, "r2SCAN": 1.53, "r2SCAN_in_the_large_cell": 1.52}}, {"reaction": "Li_Al(-2) + O_N(+1) → Li_Al–O_N(-1)", "binding_eV": {"HSE06": 2.12, "PBE0": 2.11, "r2SCAN": 2.1, "r2SCAN_in_the_large_cell": 2.08}}], "by_fermi_level_in_HSE06": [{"fermi_level": "the valence band's top", "reaction": "Li_Al(+1) + O_N(+1) + e⁻ → Li_Al–O_N(+1)", "doubt": "Undecided, since in HSE06 it would move by -0.5 eV with the rearranged states that aren't counted.", "binding_eV": {"HSE06": 0.49}}, {"fermi_level": "mid-gap", "reaction": "Li_Al(-2) + O_N(+1) → Li_Al–O_N(-1)", "binding_eV": {"HSE06": 2.12}}, {"fermi_level": "the conduction band's bottom", "reaction": "Li_Al(-2) + O_N(-1) → Li_Al–O_N(-1) + 2 e⁻", "binding_eV": {"HSE06": 1.2}}], "between_neutral_defects_in_HSE06": {"binding_eV": {"HSE06": 5.75}, "with_their_carriers_in_the_crystal": []}, "further_apart_in_r2SCAN": {"charge": -1, "about": "Some pairings beyond nearest neighbours, on the nearest pair's kinds of site, each relaxed once at its spin, with no search. A negative energy means that it's bound more strongly.", "pairings": [{"sites_apart_Å": 3.08, "energy_above_the_nearest_pair_eV": {"r2SCAN": 1.07}}, {"sites_apart_Å": 3.64, "energy_above_the_nearest_pair_eV": {"r2SCAN": 1.17}}, {"sites_apart_Å": 3.64, "energy_above_the_nearest_pair_eV": {"r2SCAN": 1.19}}, {"sites_apart_Å": 4.37, "energy_above_the_nearest_pair_eV": {"r2SCAN": 1.19}}, {"sites_apart_Å": 4.37, "energy_above_the_nearest_pair_eV": {"r2SCAN": 1.2}}]}}, "stable_charges_in_HSE06": [1, 0, -1], "charge_transition_levels": [{"transition": "(+1/0)", "above_valence_band_eV": {"HSE06": 0.53, "PBE0": 0.9, "r2SCAN": 0.09, "r2SCAN_in_the_large_cell": 0.11}, "below_conduction_band_in_HSE06_eV": 5.07}, {"transition": "(0/-1)", "above_valence_band_eV": {"HSE06": 1.23, "PBE0": 1.61, "r2SCAN": 0.78, "r2SCAN_in_the_large_cell": 0.79}, "below_conduction_band_in_HSE06_eV": 4.36}], "parts_alone": {"Li_Al": {"stable_charges_in_HSE06": [1, 0, -1, -2], "charge_transition_levels": [{"transition": "(+1/0)", "above_valence_band_eV": {"HSE06": 0.48, "PBE0": 0.85, "r2SCAN": 0.08, "r2SCAN_in_the_large_cell": 0.07}, "below_conduction_band_in_HSE06_eV": 5.12}, {"transition": "(0/-1)", "above_valence_band_eV": {"HSE06": 1.1, "PBE0": 1.47, "r2SCAN": 0.63, "r2SCAN_in_the_large_cell": 0.63}, "below_conduction_band_in_HSE06_eV": 4.5}, {"transition": "(-1/-2)", "above_valence_band_eV": {"HSE06": 1.81, "PBE0": 2.18, "r2SCAN": 1.35, "r2SCAN_in_the_large_cell": 1.36}, "below_conduction_band_in_HSE06_eV": 3.79}]}, "O_N": {"stable_charges_in_HSE06": [1, -1], "charge_transition_levels": [{"transition": "(+1/-1)", "above_valence_band_eV": {"HSE06": 5.14, "PBE0": 5.52, "r2SCAN": 4.61, "r2SCAN_in_the_large_cell": 4.62}, "below_conduction_band_in_HSE06_eV": 0.46}], "levels_of_metastable_charges_between": [{"transition": "(+1/0)", "above_valence_band_eV": {"HSE06": 5.31, "PBE0": 5.69, "r2SCAN": 4.69, "r2SCAN_in_the_large_cell": 4.69}, "below_conduction_band_in_HSE06_eV": 0.29}, {"transition": "(0/-1)", "above_valence_band_eV": {"HSE06": 4.97, "PBE0": 5.35, "r2SCAN": 4.53, "r2SCAN_in_the_large_cell": 4.54}, "below_conduction_band_in_HSE06_eV": 0.62}]}}, "states": [{"method": "HSE06", "charge": 3, "stable_for_fermi_levels_eV": null, "net_spin_μB": 0, "structure": "One O lies on a 4-fold site of N, with 3 Al at 1.86 to 1.89 Å and 1 Li at 1.90 Å. One Li lies 0.38 Å from a 4-fold site of Al, with 1 O at 1.90 Å and 3 N at 2.03 to 2.48 Å. Those two atoms are 1.90 Å apart.", "energy_eV": {"HSE06": 155.235}, "of_which_Kumagai_Oba_correction_eV": 1.258}, {"method": "HSE06", "charge": 2, "stable_for_fermi_levels_eV": null, "net_spin_μB": 1, "structure": "One O lies on a 4-fold site of N, with 3 Al at 1.88 to 1.90 Å and 1 Li at 1.90 Å. One Li lies on a 4-fold site of Al, with 1 O at 1.90 Å and 3 N at 2.10 to 2.34 Å. Those two atoms are 1.90 Å apart. Its largest moments, in μB, are 0.74 on N, 0.74 on N and -0.73 on N. With opposed moments it may be a broken-symmetry stand-in, in which case the true spin state and the gaps to other spins may differ.", "energy_eV": {"HSE06": 153.058}, "of_which_Kumagai_Oba_correction_eV": 0.661}, {"method": "HSE06", "charge": 1, "stable_for_fermi_levels_eV": [0.0, 0.53], "net_spin_μB": 2, "structure": "One O lies on a 4-fold site of N, with 3 Al at 1.87 to 1.88 Å and 1 Li at 1.94 Å. One Li lies on a 4-fold site of Al, with 1 O at 1.94 Å and 3 N at 1.98 to 2.17 Å. Those two atoms are 1.94 Å apart. Its largest moments, in μB, are 0.74 on N, 0.73 on N and 0.13 on N.", "energy_eV": {"HSE06": 152.954}, "of_which_Kumagai_Oba_correction_eV": 0.138, "nearest_atoms": ["O 0.79 -0.46 -0.31", "Li -0.79 0.46 0.31", "Al 2.24 0.52 0.35", "Al 0.67 -2.20 0.35", "Al 0.67 -0.39 -2.19", "N -0.92 0.53 2.29", "N -2.65 -0.47 -0.31", "N -0.92 2.54 -0.30"], "next_state_found": {"method": "HSE06", "higher_by_eV": {"HSE06": 0.02}, "net_spin_μB": 0, "structure": "One O lies on a 4-fold site of N, with 3 Al at 1.86 to 1.89 Å and 1 Li at 1.94 Å. One Li lies on a 4-fold site of Al, with 3 N at 1.90 to 2.28 Å and 1 O at 1.94 Å. Those two atoms are 1.94 Å apart. Its largest moments, in μB, are -0.76 on N and 0.72 on N. With opposed moments it may be a broken-symmetry stand-in, in which case the true spin state and the gaps to other spins may differ."}}, {"method": "HSE06", "charge": 0, "stable_for_fermi_levels_eV": [0.53, 1.23], "net_spin_μB": 1, "structure": "One O lies on a 4-fold site of N, with 3 Al at 1.86 to 1.88 Å and 1 Li at 2.03 Å. One Li lies on a 4-fold site of Al, with 3 N at 1.92 to 2.35 Å and 1 O at 2.03 Å. Those two atoms are 2.03 Å apart. Its largest moments, in μB, are 0.73 on N.", "energy_eV": {"HSE06": 153.485}, "of_which_Kumagai_Oba_correction_eV": 0, "nearest_atoms": ["O -0.86 -0.50 -0.22", "Li 0.86 0.50 0.22", "Al -2.29 0.50 0.43", "Al -0.72 -2.23 0.42", "Al -0.72 -0.41 -2.09", "N 2.48 -0.47 -0.15", "N 0.84 2.39 -0.15", "N 0.85 0.49 2.57"], "next_state_found": {"method": "HSE06", "higher_by_eV": {"HSE06": 0.06}, "net_spin_μB": 1, "structure": "One O lies on a 4-fold site of N, with 3 Al at 1.86 to 1.87 Å and 1 Li at 2.04 Å. One Li lies on a 4-fold site of Al, with 3 N at 1.92 to 2.29 Å and 1 O at 2.04 Å. Those two atoms are 2.04 Å apart. Its largest moments, in μB, are 0.76 on N."}}, {"method": "HSE06", "charge": -1, "stable_for_fermi_levels_eV": [1.23, 5.6], "net_spin_μB": 0, "structure": "One O lies on a 4-fold site of N, with 3 Al at 1.85 to 1.86 Å and 1 Li at 2.18 Å. One Li lies on a 4-fold site of Al, with 3 N at 1.98 to 2.01 Å and 1 O at 2.18 Å. Those two atoms are 2.18 Å apart.", "energy_eV": {"HSE06": 154.72}, "of_which_Kumagai_Oba_correction_eV": 0.261, "nearest_atoms": ["O 0.90 -0.52 -0.35", "Li -0.90 0.52 0.35", "Al 0.73 -2.23 0.31", "Al 2.30 0.48 0.32", "Al 0.73 -0.42 -2.20", "N -2.47 -0.48 -0.30", "N -0.82 2.39 -0.30", "N -0.82 0.47 2.36"], "next_state_found": {"method": "HSE06", "higher_by_eV": {"HSE06": 0.1}, "net_spin_μB": 0, "structure": "One Li lies on a 4-fold site of Al, with 3 N at 1.97 to 1.98 Å and 1 O at 2.19 Å. One O lies on a 4-fold site of N, with 3 Al at 1.85 to 1.86 Å and 1 Li at 2.19 Å. Those two atoms are 2.19 Å apart."}}, {"method": "HSE06", "charge": -2, "stable_for_fermi_levels_eV": null, "net_spin_μB": 1, "structure": "One O lies on a 4-fold site of N, with 3 Al at 1.80 to 1.88 Å and 1 Li at 2.04 Å. One Li lies on a 4-fold site of Al, with 3 N at 1.98 to 2.04 Å and 1 O at 2.04 Å. Those two atoms are 2.04 Å apart. Its largest moments, in μB, are 0.19 on Al and 0.19 on Al.", "energy_eV": {"HSE06": 161.233}, "of_which_Kumagai_Oba_correction_eV": 0.902}], "search": {"charges_tried": [-3, -2, -1, 0, 1, 2, 3], "r2SCAN_relaxations_in_the_small_cell": 353, "r2SCAN_relaxations_in_the_main_cell": 40, "HSE06_relaxations": 19}, "host_crystal": {"lattice": "relaxed in r²SCAN", "primitive_cell_Å": ["3.1066 0.0000 0.0000", "-1.5533 2.6904 0.0000", "0.0000 0.0000 4.9785"], "atoms_Å": ["Al 0.0000 1.7936 0.0010", "Al 1.5533 0.8968 2.4902", "N 0.0000 1.7936 1.9008", "N 1.5533 0.8968 4.3900"], "static_permittivity_in_r2SCAN_xx_yy_zz": [7.7, 7.7, 9.1], "supercells": {"small": {"atoms": 72, "nearest_image_Å": 9.6}, "main": {"atoms": 160, "nearest_image_Å": 12.4, "matrix": [[-4, 0, 0], [1, -2, 2], [2, 5, 0]], "k_point": [0.188, 0.145, 0.25]}, "large": {"atoms": 320, "nearest_image_Å": 15.9}}}, "notes_on_the_results": {"notes_with_values_in_HSE06_unless_they_name_another_method": ["Li_Al–O_N(+1) has another spin within 0.1 eV, so its spin is undecided.", "Li_Al(+1) has another spin within 0.1 eV, so its spin is undecided.", "Li_Al(+3) has a state in which atoms of the host have joined or left their sites to take the further holes, which isn't counted. It would lie under the less positive charges for a Fermi level below 0.23 eV.", "Li_Al(+4) has a state in which atoms of the host have joined or left their sites to take the further holes, which isn't counted. It would lie under the less positive charges for a Fermi level below 0.09 eV."]}, "run_times": ["search of many r²SCAN relaxations, four at a time, in the small cell, 11 runs (72 atoms): 376 to 1,122 s each on 16 vCPUs (AMD EPYC).", "r²SCAN relaxation, in the main cell, 46 runs: 26 to 197 s each on 8 vCPUs (AMD EPYC, Intel Xeon).", "HSE06 band edges, in the primitive cell (4 atoms): 8 s on 32 vCPUs (AMD EPYC).", "r²SCAN band edges, in the primitive cell, 2 runs (4 atoms): 6 to 10 s each on 32 vCPUs (AMD EPYC).", "HSE06 relaxation, in the main cell, 20 runs: 5 to 15 s each on one H100.", "r²SCAN relaxation, in the large cell: 29 s on 32 vCPUs (AMD EPYC).", "r²SCAN relaxation, in the large cell, 4 runs: 4 to 8 s each on one H100.", "PBE0 relaxation, in the main cell, 5 runs: 4 to 8 s each on one H100.", "PBE0 band edges, in the primitive cell (4 atoms): 9 s on 32 vCPUs (AMD EPYC)."]}